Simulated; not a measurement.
{"material": "amorphous Ge₄₃Sb₂₅Se₃₂", "nominal_atomic_percent": {"Ge": 43.0, "Sb": 25.0, "Se": 32.0}, "how_its_cells_were_made": "A learned potential (a NEP) cooled 6 melts of about 100 atoms (starting temperature 1200 K) at 0.7 K/ps, under 0.3 GPa, and another, PET-MAD, annealed them. VASP, in r²SCAN+rVV10 without spin, then relaxed each glass's atoms and volume at 0 K. The melts were cooled under a load, which was chosen to bring six trial glasses near their measured densities. So fast a quench leaves more disorder than a real glass has, and the composition may really crystallise or unmix.", "cells": 6, "density": {"method": "The volume that VASP's r²SCAN+rVV10 gave after the learned potential's quench.", "known_error": "It was about 4% under the measured density in 32 chalcogenide glasses and films.", "g_per_cm3": 5.25}, "thermal_conductivity": {"method": "Calculated by the harmonic theory of Allen and Feldman, in r²SCAN+rVV10 without spin, by our plane-wave PAW DFT code. That relaxed each cell's atoms again at its volume, to 0.003 eV/Å, and found its force constants by perturbation theory, at 300 eV and Γ. They were interpolated to 4×4×4 wavevectors, with the long-ranged forces of the Born charges. Those forces are left out in cells 1, 2, 4, 5 and 6, and the levels there are smeared by 0.05 eV. A mode's diffusivity sums its couplings to the others by the heat flux, and we gave that sum's delta function a Gaussian's standard deviation of 0.39 to 0.42 meV, which is four spacings of the lower half of the modes. The modes have Bose–Einstein statistics, and the structure is frozen at every temperature. Anharmonicity, the long free paths of sound waves, any electrons' heat and a film's interfaces are left out.", "known_error": "It usually reads low, and it failed its check on changes. For about 35 chalcogenide glasses and films at room temperature, it gave a median of about 0.75 of the measured value, and 0.6 to 1.15 for eight in ten. Most bulk selenides read about 0.7, as did Ge₂Sb₂Te₅, the best-measured film, while one laboratory's films and two Te-rich glasses mostly read high. It followed the changes among bulk Ge–Ga–Se glasses, but among like tellurides it did worse than assuming none. Other temperatures are unchecked, and many such glasses soften or crystallise below 600 K.", "numerical_tests": "In tests on about ten chalcogenide cells, another k-point moved the value at 300 K by up to 4%, and the recommended 500 eV by about 1% at most. Leaving out the Born charges' forces lowered it by 2 to 6%. VASP's force constants, with our own sum, gave 7% more in one cell. Twice the atoms moved GeSe₂'s by −1 ± 3%.", "at_300_k_w_per_m_k": 0.189, "its_standard_error_over_the_cells": 0.003, "by_cell_at_300_k_w_per_m_k": {"1": 0.189, "2": 0.178, "3": 0.198, "4": 0.189, "5": 0.195, "6": 0.185}, "thermal_diffusivity_at_300_k_mm2_per_s": 0.131, "by_temperature_w_per_m_k": {"100 K": 0.17, "150 K": 0.181, "200 K": 0.186, "250 K": 0.188, "300 K": 0.189, "400 K": 0.19, "500 K": 0.191, "600 K": 0.191}, "notes_on_the_results": {"cautions": ["Cell 5: Its response to a field was very uneven, or off by over 10% by the program's estimate, so it was run again without the field."]}}, "minimum_thermal_conductivity": {"method": "Cahill and Pohl's formula, for comparison, with the speeds of sound from Voigt's averages of VASP's r²SCAN+rVV10 elastic constants. For those a learned potential proposed how the ions follow a strain.", "known_error": "It reads high. For about 35 chalcogenides, the value at 300 K was a median 1.3 times the measured one, and 1.1 to 2.1 for eight in ten. Such cells' Young's moduli average about 14% under the measured ones, so the speeds are probably a little low.", "longitudinal_and_transverse_speeds_km_per_s": [3.01, 1.7], "at_300_k_w_per_m_k": 0.38, "at_high_temperature_w_per_m_k": 0.39}, "thermodynamics": {"method": "Our harmonic sums over the same r²SCAN+rVV10 modes of our DFT code, at constant volume.", "known_error": "They weren't checked against measurements. They leave out anharmonicity, expansion, the glass transition and the configurational entropy.", "heat_capacity_j_per_g_k": {"100 K": 0.204, "150 K": 0.242, "200 K": 0.259, "250 K": 0.269, "300 K": 0.274, "400 K": 0.279, "500 K": 0.282, "600 K": 0.284}, "vibrational_entropy_at_300_k_j_per_k_and_mole_of_atoms": 40.7, "zero_point_energy_mev_per_atom": 25.6}, "vibrations": {"method": "Our sums over the same harmonic r²SCAN+rVV10 modes and Allen–Feldman diffusivities of our DFT code, with the cells pooled. A participation ratio is 1 where all atoms share a mode's energy equally.", "known_error": "They weren't checked against measurements. In four cells of various glasses, VASP's wavenumbers agreed within about 5 cm⁻¹ (root mean square). So small a cell describes the lowest band poorly, and overstates a localised mode's participation ratio.", "columns": ["per cent of the modes", "their mean diffusivity in mm²/s", "per cent of the conductivity at 300 K", "their mean participation ratio at Γ", "per cent of the infrared intensity at Γ, by the Born charges of cell 3"], "by_wavenumber_per_cm": {"0 to 20": [1.0, 0.893, 6.9, 0.23, 0.0], "20 to 40": [6.4, 0.363, 18.5, 0.41, 2.9], "40 to 60": [11.0, 0.259, 22.7, 0.47, 3.7], "60 to 80": [13.0, 0.205, 21.1, 0.49, 6.5], "80 to 100": [11.1, 0.146, 12.8, 0.46, 6.1], "100 to 120": [6.7, 0.094, 4.9, 0.34, 8.4], "120 to 140": [4.7, 0.074, 2.7, 0.27, 10.7], "140 to 160": [6.3, 0.056, 2.7, 0.22, 10.1], "160 to 180": [6.4, 0.045, 2.2, 0.2, 7.6], "180 to 200": [6.4, 0.034, 1.6, 0.17, 11.6], "200 to 220": [7.3, 0.029, 1.6, 0.16, 10.6], "220 to 240": [6.2, 0.021, 0.9, 0.13, 8.3], "240 to 260": [6.6, 0.021, 1.0, 0.14, 8.3], "260 to 280": [4.6, 0.013, 0.4, 0.09, 3.6], "280 to 300": [2.2, 0.006, 0.1, 0.06, 1.7], "300 to 320": [0.1, 0.0, 0.0, 0.02, 0.0]}}, "run_times": ["r²SCAN+rVV10 relaxation, perturbation theory and Allen–Feldman sums in our DFT code, 5 runs (97 to 103 atoms): 786 to 1,056 s each on 16 vCPUs (AMD EPYC).", "r²SCAN+rVV10 relaxation, perturbation theory with a field and Allen–Feldman sums in our DFT code, 2 runs (97 atoms): 892 to 935 s each on 16 vCPUs (AMD EPYC)."]}